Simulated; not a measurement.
{"formula": "MgCdIn2Cl6", "space_group": "P4mm", "property": "electric field gradients and quadrupole couplings", "method": {"name": "r²SCAN+rVV10", "program": "dft", "known_error": "In our tests on 74 crystals, 83 quadrupole couplings of various elements lay typically 10% from the measured ones, and within 25% four times in five, though small ones can be far off."}, "notes": ["The gradients are for atoms at rest. Vzz is the tensor's principal value of largest size. A coupling is the size of eQVzz/h, for the isotope's tabulated quadrupole moment Q (Stone, IAEA, INDC(NDS)-0833, 2021). A site's number counts its element's sites in the structure's order.", "Spin–orbit coupling is left out, which can move the gradients at and beside In. In our tests it moved some heavy elements' by next to nothing, and Bi's in Bi₂Se₃ by over half.", "The remaining notes are on the crystal's structure and ground state.", "The gap of a halide in r²SCAN+rVV10 is typically 25 to 35% too narrow, by our tests."], "caution": "The crystal's structure or ground state is in some doubt; see the notes after the results.", "values": {"sites": {"Mg": {"Vzz_1e21_V_per_m2": 0.34, "asymmetry": 0.0, "isotope": "25Mg", "quadrupole_coupling_size_MHz": 1.65, "highest_NQR_line_MHz": 0.494}, "Cd": {"Vzz_1e21_V_per_m2": -2.51, "asymmetry": 0.0}, "In": {"Vzz_1e21_V_per_m2": 0.45, "asymmetry": 0.68, "isotope": "115In", "quadrupole_coupling_size_MHz": 8.32, "highest_NQR_line_MHz": 1.33}, "Cl1": {"Vzz_1e21_V_per_m2": 7.25, "asymmetry": 0.0, "Vzz_axis": "along c (towards a neighbouring Mg)", "isotope": "35Cl", "quadrupole_coupling_size_MHz": 14.3, "highest_NQR_line_MHz": 7.16}, "Cl2": {"Vzz_1e21_V_per_m2": 12.0, "asymmetry": 0.0, "Vzz_axis": "along c (towards a neighbouring Cd)", "isotope": "35Cl", "quadrupole_coupling_size_MHz": 23.7, "highest_NQR_line_MHz": 11.8}, "Cl3": {"Vzz_1e21_V_per_m2": 8.25, "asymmetry": 0.17, "Vzz_axis": "at right angles to c (along its bonds to Cd and Mg)", "isotope": "35Cl", "quadrupole_coupling_size_MHz": 16.3, "highest_NQR_line_MHz": 8.18}}}, "structure": {"cell": {"a": 7.143, "c": 5.076}, "sites": [["Mg", "1a", 0, 0, 0], ["Cd", "1b", 0.5, 0.5, 0.0028], ["In", "2c", 0.5, 0, 0.5641], ["Cl", "1a", 0, 0, 0.4874], ["Cl", "1b", 0.5, 0.5, 0.496], ["Cl", "4d", 0.2434, 0.2434, 0.9727]], "relaxed_in": "r²SCAN+rVV10", "starting_structure": "a calculated one from the Alexandria database"}, "ground_state": {"method": "r²SCAN+rVV10", "program": "dft", "energy_above_hull_meV_per_atom": 44, "magnetic_order": "none"}, "notes_on_the_results": {"notes": ["By Löwdin's projections, Cl1's p orbital along the axis of Vzz holds 1.87 electrons, and the two across it 1.91 each on average; Cl2's p orbital along the axis of Vzz holds 1.80 electrons, and the two across it 1.91 each on average; Cl3's p orbital along the axis of Vzz holds 1.84 electrons, and the two across it 1.90 each on average. These counts move charge from anions to cations, so they compare only between sites with like neighbours, and to about 0.03 electron. In our tests an imbalance of under 0.2 electron followed the gradient poorly.", "The remaining notes are on the crystal's structure and ground state.", "The crystal's relaxation moved far from the starting structure."]}, "run_times": {"this_property": ["r²SCAN+rVV10 single point with electric field gradients (10 atoms, 144 k-points): 29 s on 4 vCPUs (Intel Xeon).", "r²SCAN+rVV10 single point (10 atoms, 144 k-points): 36 s on 4 vCPUs (Intel Xeon).", "Together these used 4.3 vCPU-minutes."]}}